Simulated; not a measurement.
{"formula": "HoNiO3", "space_group": "Pnma", "property": "magnetic moments under pressure", "method": {"name": "r²SCAN+U (U = 2.4 eV on Ni), from cells of slightly less and more volume with the shape and atoms relaxed, at 0 K", "program": "our DFT code", "known_error": "In our tests of r²SCAN on three strongly magnetic metals, the net moment's fall with pressure was within 12% of the measured one in two of them, but three times too small in YFe₂, and in 29 crystals whose d ln m/d ln V was 1 or more, another meta-GGA found no magnetic order in half, and typically differed by a factor of two in the rest; none of those tests used our PAW files with 4f in the core."}, "notes": ["The remaining notes are on the crystal's structure and ground state.", "Ho is calculated as trivalent, with its 4f electrons held in the core, so their moment and levels are left out. Its PAW file is pslibrary's, regenerated with an added f projector that was set by agreement with VASP.", "r²SCAN+U can choose the wrong magnetic order, or give one to a crystal that really has none."], "caution": "Some of these results are doubtful; see the notes after them.", "structure": {"cell": {"a": 5.532, "b": 7.362, "c": 5.141}, "sites": [["Ho", "4c", 0.0777, 0.25, 0.4788], ["Ni", "4a", 0, 0, 0], ["O", "4c", 0.4704, 0.25, 0.6036], ["O", "8d", 0.1935, 0.5515, 0.6948]], "relaxed_in": "r²SCAN+U (U = 2.4 eV on Ni)", "starting_structure": "a calculated one from the Materials Project"}, "values": {"hydrostatic_bulk_modulus_GPa": 192}, "ground_state": {"method": "r²SCAN+U", "program": "our DFT code", "energy_above_hull_meV_per_atom": 0, "magnetic_order_without_4f_moments": "ferromagnetic"}, "notes_on_the_results": {"notes": ["With 2% less and more volume (steps of 0.02 in ln V), and the shape and atoms relaxed, in the same magnetic order, the pressure changes by +4.03 and −3.65 GPa, which is a bulk modulus of 192 GPa. Each 1% of volume changes a by 0.38%, b by 0.29% and c by 0.33%.", "The integral of the spin density's size, which is 0.29 μB per atom, changes by −2.32% when squeezed and by +2.33% when stretched, so d ln m/d ln V is 1.16. The net moment doesn't change.", "Its elastic constants didn't settle whether the structure is mechanically stable, and these results are for it with its symmetry kept.", "The remaining notes are on the crystal's structure and ground state.", "The crystal comes out as a metal with its U, which suits insulators: a U favours moments, and an order of charges or orbitals that would open a gap can be missed."]}, "run_times": {"this_property": ["Our DFT code, r²SCAN+U relaxation in a fixed cell, 6 runs (20 atoms, 420 k-points, spin-polarised): from 26 s (1 step) to 76 s (4 steps) on 16 vCPUs (AMD EPYC), summing to 5.6 min."]}}